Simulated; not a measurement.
{"formula": "C10H20CdN10O10", "space_group": "P-1", "property": "band gap", "method": {"name": "HSE06, without phonons or spin–orbit coupling, but for the values that name the coupling", "program": "dft", "known_error": "In our tests on crystals of molecules or rare-gas atoms, HSE06's gap was 2 to 4.6 eV narrower than our G₀W₀'s and 3.8 narrower than one measured band gap, though 0.3 above one edge of absorption."}, "notes": ["Coordinates of k are in the reciprocal axes of the conventional cell."], "values": {"band_gap_eV": 4.42, "gap_type": "indirect", "valence_top_at": "zone-boundary point k = (0.5, 0.5, 0.5)", "conduction_bottom_at": "Γ", "least_direct_gap_eV": 4.46, "least_direct_gap_at": "Γ", "band_gap_with_spin_orbit_eV": 4.42}, "structure": {"cell": {"a": 6.579, "b": 8.61, "c": 8.963, "alpha": 87.28, "beta": 66.52, "gamma": 88.93}, "sites": [["Cd", "1a", 0, 0, 0], ["C", "2i", 0.2324, 0.6383, 0.4889], ["C", "2i", 0.2448, 0.4798, 0.5208], ["C", "2i", 0.3172, 0.7032, 0.3265], ["C", "2i", 0.3406, 0.2097, 0.4357], ["C", "2i", 0.4101, 0.4318, 0.2415], ["O", "2i", 0.0351, 0.9994, 0.7367], ["O", "2i", 0.1028, 0.2582, 0.957], ["O", "2i", 0.3209, 0.8422, 0.2836], ["O", "2i", 0.3627, 0.949, 0.918], ["O", "2i", 0.4835, 0.3442, 0.1265], ["N", "2i", 0.0889, 0.5915, 0.7471], ["N", "2i", 0.1329, 0.7041, 0.6347], ["N", "2i", 0.1555, 0.4512, 0.6818], ["N", "2i", 0.3357, 0.3765, 0.3999], ["N", "2i", 0.4011, 0.5899, 0.2132], ["H", "2i", 0.0375, 0.3273, 0.0485], ["H", "2i", 0.0636, 0.894, 0.692], ["H", "2i", 0.0932, 0.9557, 0.2778], ["H", "2i", 0.1139, 0.3169, 0.8573], ["H", "2i", 0.2273, 0.1496, 0.3964], ["H", "2i", 0.2872, 0.1903, 0.5663], ["H", "2i", 0.4323, 0.8471, 0.8913], ["H", "2i", 0.4729, 0.0291, 0.8625], ["H", "2i", 0.459, 0.6239, 0.092], ["H", "2i", 0.5077, 0.165, 0.3732]], "relaxed_in": "r²SCAN+rVV10", "starting_structure": "a measured one from the Crystallography Open Database"}, "ground_state": {"method": "r²SCAN+rVV10", "program": "dft", "energy_above_hull_meV_per_atom": 149, "band_gap_eV": 3.57, "magnetic_order": "none"}, "notes_on_the_results": {"notes": ["Spin–orbit coupling doesn't change the gap in r²SCAN on this structure, and so is taken not to change HSE06's.", "The remaining notes are on the crystal's structure and ground state.", "Its volume ends 5% smaller than in the measured structure from which it began. The calculation leaves out thermal and zero-point expansion."]}, "run_times": {"this_property": ["HSE06 single point with band energies (51 atoms, 12 k-points, bands at 7 k-points): 28 s on 16 vCPUs (AMD EPYC).", "r²SCAN single point, 2 runs (51 atoms): 10 s (24 k-points) and 20 s (90 k-points) on 16 vCPUs (AMD EPYC).", "r²SCAN single point with band energies, 2 runs (51 atoms, 24 k-points): 9 s (bands at 45 k-points) and 29 s (bands at 116 k-points) on 16 vCPUs (AMD EPYC).", "r²SCAN+SOC single point with band energies (51 atoms, 24 k-points, with a search for the band edges over many further k-points): 26 s on 16 vCPUs (AMD EPYC).", "Together these used 33 vCPU-minutes.", "Of these, the runs added for a study of the band edges with spin–orbit coupling (methods run: r²SCAN, r²SCAN+SOC) used 25 vCPU-minutes.", "A calculation may also rest on runs that weren't added for it."]}}